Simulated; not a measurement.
{"formula": "MnAuBr4", "space_group": "P-1", "property": "band gap", "method": {"name": "HSE06, without phonons or spin–orbit coupling", "program": "dft", "known_error": "In our tests on 44 magnetic insulators of 3d metals, HSE06 missed the measured gap, mostly an edge of absorption, by 0.7 eV on average, and was usually too wide."}, "notes": ["Those differ slightly, which adds to the error of any difference between the runs, and can by itself fail a check.", "Whether the gap is direct is judged in the zone of the magnetic cell, which is twice as large as the crystal's primitive cell and folds its bands.", "HSE06 can hold up moments and open a false gap in a compound that is really a metal, as many with one d electron or a mixed valence are.", "HSE06 with spin–orbit coupling isn't set up here for magnets.", "Spin–orbit coupling, which is left out, may change this gap.", "The remaining notes are on the crystal's structure and ground state.", "r²SCAN+U+rVV10 can choose the wrong magnetic order, or give one to a crystal that really has none."], "values": {"band_gap_eV": 1.03, "gap_type": "indirect", "least_direct_gap_eV": 1.07, "band_gap_with_spin_orbit_eV": null, "sizes_of_the_largest_moments_within_atomic_spheres_μB": {"Mn": 4.43, "Au": 0.34, "Br": 0.12}}, "structure": {"cell": {"a": 6.607, "b": 6.671, "c": 7.894, "alpha": 94.34, "beta": 92.13, "gamma": 103.59}, "sites": [["Mn", "2i", 0.2378, 0.0073, 0.3812], ["Au", "2i", 0.2519, 0.4938, 0.1367], ["Br", "2i", 0.0218, 0.7405, 0.1148], ["Br", "2i", 0.0337, 0.7742, 0.6023], ["Br", "2i", 0.458, 0.2309, 0.1521], ["Br", "2i", 0.4918, 0.2342, 0.6404]], "relaxed_in": "r²SCAN+U+rVV10 (U = 1.7 eV on Mn)", "starting_structure": "a calculated one from the Alexandria database"}, "ground_state": {"method": "r²SCAN+U+rVV10", "program": "dft", "energy_above_hull_meV_per_atom": 79, "band_gap_eV": 0.41, "band_gap_with_spin_orbit_eV": 0.42, "magnetic_order": "antiferromagnetic"}, "notes_on_the_results": {"notes": ["The remaining notes are on the crystal's structure and ground state.", "The crystal's relaxation began in space group C2/c with 12 atoms in the primitive cell, and didn't keep that symmetry."]}, "run_times": {"this_property": ["HSE06 single point with band energies (24 atoms, 12 k-points, bands at 10 k-points, spin-polarised): 1.7 min on 32 vCPUs (Intel Xeon).", "PBEsol+U single point (24 atoms, 4 k-points, spin-polarised): 13 s on 4 vCPUs (Intel Xeon).", "PBEsol+U single point (24 atoms, 4 k-points, spin-polarised): 11 s on 16 vCPUs (Intel Xeon).", "PBEsol+U search for the lowest filling of the orbitals (24 atoms, 4 k-points, spin-polarised, light settings): 41 s on 4 vCPUs (Intel Xeon).", "HSE06 single point with band energies (24 atoms, 12 k-points, bands at 10 k-points, spin-polarised): 37 min on 32 vCPUs (Intel Xeon).", "Together these used 21 vCPU-hours."]}}